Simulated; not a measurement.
{"formula": "NaMgH3", "space_group": "Pnma", "property": "elastic stiffness", "method": {"name": "r²SCAN, from the stresses under strains of about 1% with the atoms relaxed, at 0 K", "program": "dft", "known_error": "In our tests of r²SCAN on semiconductors and insulators without moments, the bulk modulus was typically 6% from the measured one (167 crystals), and the shear modulus 4%, mostly too high (57)."}, "notes": ["The constants are the independent ones, in Voigt's notation, with x along a and y in the plane of a and b.", "The first three moduli are a polycrystal's, as Hill's means of Reuss's and Voigt's bounds, and they give the sound speeds and the Debye temperature. The hydrostatic bulk modulus is a single crystal's, in the limit of zero pressure. The minimum conductivity is Cahill's estimate of what vibrations alone would carry in the same solid fully disordered, at high temperature, and isn't the crystal's.", "An elastically stable crystal can still have unstable vibrations.", "The remaining notes are on the crystal's structure and ground state.", "The gap in r²SCAN is typically 20 to 30% too narrow, by our tests."], "structure": {"cell": {"a": 5.414, "b": 7.604, "c": 5.333}, "sites": [["Na", "4c", 0.0317, 0.25, 0.494], ["Mg", "4a", 0, 0, 0], ["H", "4c", -0.0245, 0.25, 0.92], ["H", "8d", 0.2074, 0.5418, 0.7062]], "relaxed_in": "r²SCAN", "starting_structure": "a measured one, of the deuterated compound, from the Crystallography Open Database"}, "values": {"bulk_modulus_GPa": 40.6, "shear_modulus_GPa": 30.9, "young_modulus_GPa": 74.0, "poisson_ratio": 0.2, "elastically_stable": true, "elastic_constants_GPa": {"C11": 81.3, "C12": 23.7, "C13": 16.8, "C22": 74.7, "C23": 23.3, "C33": 81.8, "C44": 35.9, "C55": 25.3, "C66": 37.5}, "density_g_per_cm3": 1.52, "hydrostatic_bulk_modulus_GPa": 40.6, "bulk_modulus_bounds_GPa": [40.6, 40.6], "shear_modulus_bounds_GPa": [30.5, 31.3], "universal_anisotropy_index": 0.14, "bulk_over_shear_modulus": 1.31, "young_moduli_along_x_y_z_GPa": [72.6, 63.5, 73.3], "linear_compressibilities_along_x_y_z_per_TPa": [8.21, 8.23, 8.2], "longitudinal_sound_speed_km_per_s": 7.33, "transverse_sound_speed_km_per_s": 4.51, "mean_sound_speed_km_per_s": 4.97, "debye_temperature_K": 666, "minimum_lattice_thermal_conductivity_W_per_m_K": 1.8}, "ground_state": {"method": "r²SCAN", "program": "dft", "energy_above_hull_meV_per_atom": 0, "magnetic_order": "none"}, "run_times": {"this_property": ["r²SCAN relaxation in a fixed cell for the elastic constants, 6 runs (20 atoms, 90 k-points, 3 steps): 7 to 10 s each on 16 vCPUs (AMD EPYC), summing to 51 s."]}}